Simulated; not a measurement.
{"formula": "Au2AsP2", "space_group": "C2/m", "property": "plasma frequency and Fermi velocity", "method": {"name": "r²SCAN", "program": "The DFT code and BoltzTraP2 26.3.1", "known_error": "In our tests on 28 metals, its plasma frequencies missed the measured ones by 13% in the median and were mostly too high, most of all in the magnets Fe and FeSn, at 1.7 and 2.6 times the measured."}, "caution": "Some of these results are doubtful; see the notes after them.", "values": {"plasma_frequency_eV": null, "rms_fermi_velocity_1e5_m_per_s": null, "resistivity_times_mean_free_path_1e-16_ohm_m2": null}, "structure": {"cell": {"a": 5.94, "b": 14.712, "c": 4.866, "beta": 109.23}, "sites": [["Au", "4e", 0.25, 0.25, 0], ["Au", "4h", 0, 0.1194, 0.5], ["As", "4i", 0.2952, 0, 0.0209], ["P", "8j", 0.175, 0.3729, 0.6723]], "relaxed_in": "r²SCAN", "starting_structure": "a calculated one, made by putting other elements into a structure from the Materials Project or the Crystallography Open Database and relaxing it with the learned potential PET-OMat"}, "ground_state": {"method": "r²SCAN", "program": "dft", "energy_above_hull_meV_per_atom": 0, "magnetic_order": "none"}, "notes_on_the_results": {"notes": ["BoltzTraP2 interpolated the bands from 6329 irreducible k-points. The sums over the Fermi surface are at 300 K, without spin–orbit coupling. The plasma frequency is Drude's, unscreened. All electrons are taken to have one mean free path λ, which isn't calculated. Correlations that make electrons heavier are left out. The figures below failed a check, so they are only a guide, and aren't given as values.", "The plasma frequency is 0.83 eV at 7° from the normal to the bc plane, 0.40 at 7° from c and 0.28 along b, with a root mean square of 0.56. The root-mean-square velocity is 4.18 × 10⁵ m/s. On their own k-mesh, these sums have 0.014 states per eV and atom at the Fermi level.", "The resistivity times λ is 363 × 10⁻¹⁶ Ω m² normal to the bc plane, 1200 along c and 2000 along b, with a harmonic mean of 739. A product of over 999 isn't given as a value, since it is only rough, and the k-mesh's noise can make it far too low.", "With under 0.02 states per eV and atom at the Fermi level the sums are unsure, since the k-meshes may miss or misjudge such small pockets of carriers.", "The remaining notes are on the crystal's structure and ground state.", "The ground state's bands, in r²SCAN, touch or overlap only slightly, and that functional can close a real gap."]}, "run_times": {"this_property": ["r²SCAN single point with band energies, 13 runs (10 atoms, 135 k-points): from 9 s (bands at 124 k-points) to 38 s (bands at 1,582 k-points) on 16 vCPUs, summing to 4.9 min.", "BoltzTraP2, band interpolation and Boltzmann transport, 4 runs (10 atoms, 2 bands): from 4 s (124 irreducible k-points) to 35 s (2,343 irreducible k-points) on 4 vCPUs (AMD EPYC), summing to 50 s.", "BoltzTraP2, band interpolation and Boltzmann transport (10 atoms, 2 bands, 6,329 irreducible k-points): 86 s on 32 vCPUs (Intel Xeon).", "Together these used 2.1 vCPU-hours."]}}